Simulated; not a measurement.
{"formula": "Ca4IrAg", "space_group": "C2/c", "property": "Bader charges", "method": {"name": "r²SCAN, with Bader's analysis of the density", "program": "our DFT code", "known_error": "In our tests on over 100 crystals, our DFT code's and VASP's mean charges of an element differed by 0.01 e in the median, and by about 0.3 e at most, in perchlorates, where our DFT code's match a calculation with all the electrons."}, "notes": ["A Bader charge is not an oxidation state: in a salt it's usually smaller, and in an alloy it also counts how the atoms share the space.", "Our own script averages the atoms' charges, and gives any maximum of the density on a bond between two like atoms of a non-metal or metalloid to those atoms.", "Electrons between the atoms, as in an electride, count as an atom's unless the density has a maximum there.", "The values leave out spin–orbit coupling."], "values": {"mean_charges_e": {"Ca": 1.18, "Ir": -2.49, "Ag": -2.25}, "mean_basin_volumes_Å3": {"Ca": 18.8, "Ir": 42.4, "Ag": 56.1}}, "structure": {"cell": {"a": 9.296, "b": 13.641, "c": 6.404, "beta": 121.15}, "sites": [["Ca", "8f", 0.1156, 0.1691, 0.086], ["Ca", "8f", 0.2125, 0.4377, 0.2898], ["Ir", "4e", 0, 0.0008, 0.25], ["Ag", "4e", 0, 0.637, 0.25]], "relaxed_in": "r²SCAN", "starting_structure": "a calculated one from the Alexandria database"}, "ground_state": {"method": "r²SCAN", "program": "our DFT code", "energy_above_hull_meV_per_atom": 1, "magnetic_order": "none"}, "run_times": {"this_property": ["Our DFT code, r²SCAN single point with Bader charges (12 atoms, 288 k-points): 20 s on 16 vCPUs (AMD EPYC)."]}}